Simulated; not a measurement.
{"formula": "Ti3Fe4Zn", "space_group": "P4/mmm", "property": "orbital make-up of the electronic states", "method": {"name": "r²SCAN, with Löwdin's projections of the states", "program": "our DFT code", "known_error": "In our tests on 61 crystals, our DFT code and VASP agreed within 0.05 eV on a centre and 1 point on a share nine times in ten, but another choice of orbitals often changes a share by 10 to 60% of itself, and typically moves a centre by 0.1 eV, or by 0.3 for an early metal's d and 0.7 for a metal's p."}, "notes": ["Our DFT code projects the states on free atoms' orbitals, made orthogonal by Löwdin's method, and our own script averages over energy, so counts and shares are approximate.", "A shell's centre is the mean energy of the middle 80% of its filled states, over all its element's atoms, and its marks are the means around their 10% and 90% points. Its count includes its share of the bonds, so a formally empty shell has one too.", "In our tests against measurement (in arXiv:1505.05245 and arXiv:2007.11150), r²SCAN put the d states of Zn and Cd 1.6 to 3.2 eV too high.", "Energies are from the Fermi level, and states are counted down to −12 eV, or −17 for Ti 3d and Zn 3d. A shell may have gaps between its marks, so its centre is a mean and needn't be a level. Weight in a distant band can pull a mark far out, and the centre too.", "Densities of states are of both spins, and are converged to about 5%, except beside narrow peaks and in dips. Those at the Fermi level are averaged over about 0.1 eV, so beside a steep edge they take in its tail.", "The rest of the states lies in shells that aren't named, such as most elements' outer s, or in no orbital, as between the atoms. Most metals' empty p shells aren't projected on, so their neighbours' counts and shares take in part of that weight.", "The remaining notes are on the crystal's structure and ground state.", "r²SCAN puts the magnetic metals Cr, Fe and Co too low in energy beside many of their compounds, so one that has been made can seem unstable, most of all where that element is among its competing phases.", "r²SCAN can give a metal moments that are too large, or that the real one lacks, and can choose the wrong order."], "values": {"filled_shells": {"Ti 3d": {"electrons_per_atom": 3.0, "centre_eV": -1.91, "lower_mark_eV": -3.7, "upper_mark_eV": -0.5}, "Fe 3d": {"electrons_per_atom": 6.8, "centre_eV": -2.37, "lower_mark_eV": -3.8, "upper_mark_eV": -0.7}, "Zn 3d": {"electrons_per_atom": 9.9, "centre_eV": -7.5, "lower_mark_eV": -7.7, "upper_mark_eV": -7.1}}, "states_at_the_fermi_level_per_eV_per_atom": 0.5, "mean_states_per_eV_per_atom_in_ranges_from_the_fermi_level": {"−1.5 to 0 eV": 1.06, "−0.3 to 0 eV": 0.68, "0 to 0.3 eV": 0.71, "0 to 1.5 eV": 0.75}, "shares_at_the_fermi_level_percent": {"Fe 3d": 49, "Ti 3d": 28, "the rest": 22}, "states_at_the_fermi_level_per_eV_per_atom_of_its_element": {"Ti 3d": 0.38, "Fe 3d": 0.5, "Zn 3d": 0.012}}, "structure": {"cell": {"a": 3.045, "c": 11.619}, "sites": [["Ti", "1a", 0, 0, 0], ["Ti", "2g", 0, 0, 0.2556], ["Fe", "2h", 0.5, 0.5, 0.1287], ["Fe", "2h", 0.5, 0.5, 0.3818], ["Zn", "1b", 0, 0, 0.5]], "relaxed_in": "r²SCAN", "starting_structure": "a calculated one from the Alexandria database"}, "ground_state": {"method": "r²SCAN", "program": "our DFT code", "energy_above_hull_meV_per_atom": 116, "magnetic_order": "ferrimagnetic"}, "notes_on_the_results": {"notes": ["Within 1.5 eV of the Fermi level the density of states, per eV and atom and averaged over about 0.1 eV, is highest (1.31) at −1.25 eV. Within 1.5 eV of the Fermi level it is lowest (0.50) at the Fermi level."]}, "run_times": {"this_property": ["Our DFT code, r²SCAN single point with density of states, 2 runs (8 atoms, 2,904-point k-mesh for the density of states, spin-polarised): 53 s (432 k-points) and 2.0 min (1,620 k-points) on 16 vCPUs (Intel Xeon)."]}}